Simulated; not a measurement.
{"material": "amorphous SiO₂/largely crystalline HfO₂ with an oxide layer of 75% P and 25% Ti", "family": "dipole layers between amorphous silica and largely crystalline hafnia", "design": {"dopant": "P", "codopant": "Ti", "share": 25}, "added_cations_1e14_per_cm2": {"P": 5.44, "Ti": 1.81}, "method": "Learned potentials made this structure. NEP89 quenched the two films, and PET-MAD relaxed them, and then, with every mass set to 25 u, melted the middle of the stack at 5000 K, held it at 3200 K for 4.5 ps, cooled it to 1400 K in 9 ps and then to 100 K, and relaxed it. r²SCAN at 500 eV (PAW, Γ point, dipole correction) then relaxed it for up to 12 steps, towards 0.12 eV/Å. Atoms tagged 0 stayed where the potentials put them, and those tagged 2 moved as one body. The undoped stacks' and crystalline oxides' values were calculated beforehand in the DFT code, with the same PAW files. A threshold shift is the vacuum step of a blank, which is the same stack with a layer of HfO₂, less this stack's. Each film's order is measured by the strongest Bragg peak of its outermost 12 cations, which is 1 in a perfect crystal. With only that many atoms, even a glass has a sizeable peak by chance. They are mostly atoms that are held during the melt, so either film can be less ordered nearer the layer. A cell counts only if a chain of bonds to oxygen joins the silica to the hafnia. By our own rule, a bond is within 1.25 times the sum of two covalent radii, or 3.1 Å for Ag, Cd, Hg, Tl, Pb, Bi and Po. This test wasn't applied to the blank's cells, or to those of the check against measurements. In trials with P alone, no chain of bonds joined the silica to the hafnia in 3 of 16 cells. The shift of such a cell is that of two separate faces with the oxide between them, and not of a bonded gate stack.", "check_against_measurements": "This method missed its check: for six elements, differences between mean shifts were 0.32 V off, where 0.25 was allowed and predicting no change gives 0.44. That supports a large change's direction, and not its size. The other quantities are unchecked. No measured shift was compared for P. Measured with Ti alone, in other stacks: about +0.25 V for 1 nm of its oxide (Maeng et al., Applied Physics Letters 96, 082905, 2010).", "limits": "There is no silicon channel, gate metal or fixed charge, and the layer was put at the interface by hand. The potentials have no explicit long-range electrostatics. PET-MAD's energies favour large dipoles more than r²SCAN's do, so it probably exaggerates differences between layers. The slab's free faces can set its gap. The melt's height is fixed by an assumed volume for each oxide, which the added thickness mostly repeats.", "zero_of_the_shifts": "The blank only adds HfO₂ to HfO₂, which should shift nothing, yet its vacuum step lies 0.26 ± 0.05 V from that of the stack with no layer, for an unknown cause. So the zero of these shifts is unsure by about that much, and those from the blank were mostly more negative than the measured ones.", "threshold_shift_of_all_cells_V": {"mean": -0.419, "standard_error": 0.09, "cells": 112, "mean_from_the_stack_with_no_layer": -0.178}, "r2SCAN": {"vacuum_step_hafnia_less_silica_eV": -0.388, "slab_gap_eV": 2.503, "highest_filled_state_shares": {"Si": 0.0, "O": 0.96, "Hf": 0.04, "P": 0.0, "Ti": 0.0}, "lowest_empty_state_shares": {"Si": 0.01, "O": 0.2, "Hf": 0.0, "P": 0.02, "Ti": 0.77}, "threshold_shift_V": -1.395, "largest_force_left_eV_per_angstrom": 0.066, "dopants": {"P": {"effective_coordination_number": 3.88, "oxygen_bond_angstrom": 1.537, "share_of_its_oxygens_on_Si": 0.18, "share_of_its_oxygens_on_Hf": 0.45}, "Ti": {"effective_coordination_number": 4.09, "oxygen_bond_angstrom": 1.85, "share_of_its_oxygens_on_Si": 0.44, "share_of_its_oxygens_on_Hf": 0.11}}, "strongest_Bragg_peak_of_the_outermost": {"Hf": 1.0, "Si": 0.65}, "fewest_bonds_to_cut_to_part_the_films": 5, "Si_O_Si_bridges": 44, "oxygens_on_one_Si": 8, "O_O_bonds": 0}, "structure_from_the_learned_potentials": {"cell_angstrom": [10.5, 10.5, 30.0], "elements": "Si Si Si O O Si O Si O O O O O Si O Si O Si O O O Si O O Si O O O O O Si Si Si O Si Si O Si O O O O Si O Si O O O O O Si Si O O O Si Si O O O Si O O Si O O O O O O O O O O Hf O Hf Hf Hf O O Hf O O O O O O Hf Hf O Hf Hf O O Hf Hf O O Hf Hf Hf O O O Hf O Hf O Hf Hf O O O O O Hf O O Hf O O O O O O O O O O Hf O O O O O Hf O O Hf O O O Hf O P O O P O P P O O Ti O O O O P Ti O O P O O O O O O O", "tags": "011111111000010101011101111100100011001111100111110000000001000010010111211122221121122112212122121221212111221211121122111121211211222121222221111111111111111111111111111", "positions_angstrom": [[6.223, 4.49, 6.608], [5.291, 4.473, 9.333], [9.468, 2.012, 10.755], [2.976, 2.852, 12.468], [10.044, 7.251, 16.626], [2.542, 5.473, 9.654], [1.13, 4.884, 9.208], [9.462, 4.499, 13.526], [0.181, 3.538, 12.974], [4.187, 0.811, 5.958], [7.568, 8.087, 6.059], [6.368, 3.982, 8.136], [7.666, 4.291, 5.86], [5.038, 6.458, 13.605], [9.73, 7.758, 7.54], [5.666, 0.562, 11.702], [4.166, 2.169, 8.152], [7.696, 2.103, 13.376], [9.373, 4.705, 7.795], [8.973, 8.101, 12.965], [4.842, 9.947, 12.539], [4.126, 8.678, 11.804], [4.89, 8.663, 6.413], [8.91, 5.59, 12.454], [7.991, 6.925, 12.379], [5.992, 5.758, 9.997], [7.643, 7.42, 10.883], [6.909, 10.383, 10.896], [3.679, 10.112, 8.251], [10.27, 10.38, 7.268], [7.496, 0.148, 9.391], [9.988, 9.17, 8.282], [6.169, 7.696, 6.868], [6.127, 0.39, 8.433], [6.298, 7.32, 9.984], [3.901, 4.092, 11.907], [9.416, 6.224, 5.511], [9.2, 7.764, 6.006], [9.64, 3.52, 10.172], [2.847, 5.099, 11.202], [4.004, 7.492, 12.894], [2.392, 7.073, 9.603], [1.61, 8.328, 10.238], [8.571, 9.499, 8.959], [10.389, 3.931, 8.807], [5.087, 8.159, 10.625], [8.53, 1.394, 9.582], [0.51, 1.562, 11.116], [3.819, 4.958, 8.762], [1.157, 0.144, 16.746], [9.216, 4.729, 6.164], [3.746, 9.859, 6.631], [6.428, 7.874, 8.492], [5.076, 3.48, 6.003], [2.205, 9.547, 6.09], [0.645, 10.102, 5.935], [0.906, 2.618, 6.265], [0.977, 9.071, 8.902], [0.717, 1.18, 5.463], [4.954, 3.622, 10.718], [3.995, 2.358, 6.532], [5.842, 6.102, 6.57], [2.51, 2.918, 6.139], [4.596, 0.791, 8.914], [4.604, 0.986, 10.517], [0.59, 2.769, 7.885], [10.373, 3.712, 5.588], [2.712, 9.129, 11.136], [10.183, 8.895, 5.24], [6.602, 6.756, 13.22], [6.225, 1.699, 12.756], [4.64, 4.941, 13.116], [9.701, 4.644, 22.938], [4.394, 0.795, 21.144], [7.661, 4.038, 18.581], [2.627, 5.629, 19.384], [0.952, 0.509, 23.231], [6.201, 8.417, 24.328], [2.697, 3.17, 24.33], [6.201, 9.891, 22.939], [1.87, 2.553, 16.223], [9.581, 2.221, 20.612], [6.2, 1.918, 22.746], [1.002, 0.732, 21.087], [4.71, 8.359, 20.153], [4.449, 1.874, 24.703], [0.95, 1.879, 24.703], [9.785, 0.868, 19.162], [6.039, 1.858, 20.447], [9.7, 3.172, 24.331], [2.702, 9.894, 22.945], [9.668, 7.539, 20.703], [6.197, 3.169, 24.33], [7.714, 3.152, 20.49], [0.95, 7.127, 24.704], [9.704, 8.422, 24.332], [4.266, 9.665, 18.738], [2.701, 1.921, 22.745], [6.086, 0.203, 19.038], [4.45, 0.507, 23.23], [4.448, 5.755, 23.224], [8.159, 10.043, 19.112], [6.204, 7.167, 22.741], [4.504, 6.016, 21.058], [7.946, 1.874, 24.702], [1.028, 9.976, 19.469], [6.399, 5.575, 19.249], [2.676, 2.021, 20.629], [7.951, 7.124, 24.697], [0.95, 5.76, 23.228], [6.351, 7.064, 20.658], [0.946, 4.321, 24.757], [4.218, 3.291, 20.517], [9.616, 3.649, 19.046], [0.706, 7.572, 13.921], [4.449, 4.315, 24.752], [0.747, 4.753, 19.497], [0.785, 6.07, 21.06], [9.706, 1.923, 22.747], [2.701, 8.419, 24.33], [0.25, 9.874, 12.901], [0.898, 3.307, 20.918], [9.87, 8.917, 19.154], [7.914, 0.71, 20.951], [7.949, 4.316, 24.753], [8.099, 6.115, 21.176], [9.703, 9.894, 22.944], [7.769, 8.548, 20.513], [7.931, 7.948, 17.883], [6.2, 4.641, 22.938], [2.732, 7.287, 20.554], [8.251, 0.229, 17.025], [4.452, 7.122, 24.697], [2.699, 7.171, 22.744], [9.711, 7.173, 22.744], [2.849, 0.594, 19.097], [7.949, 5.756, 23.226], [1.036, 8.556, 20.97], [2.697, 4.643, 22.942], [7.95, 0.505, 23.23], [4.452, 9.564, 24.755], [7.949, 9.566, 24.756], [0.953, 9.569, 24.76], [4.54, 4.748, 19.108], [3.672, 3.906, 17.274], [0.94, 1.303, 15.87], [4.33, 8.68, 16.866], [8.705, 1.775, 12.166], [0.012, 8.437, 12.808], [1.238, 1.25, 14.366], [8.906, 6.829, 17.642], [8.423, 1.501, 16.257], [7.879, 1.255, 14.788], [9.967, 1.892, 15.995], [1.281, 2.148, 12.685], [1.873, 3.045, 18.717], [9.761, 6.384, 18.931], [7.847, 2.735, 16.887], [10.182, 5.237, 14.779], [4.038, 7.206, 16.479], [0.762, 6.525, 15.494], [4.895, 6.76, 15.21], [5.887, 3.091, 18.731], [2.202, 3.622, 17.324], [2.558, 7.014, 16.021], [2.484, 8.565, 18.951], [0.45, 7.871, 11.363], [4.482, 6.344, 17.618], [1.223, 4.798, 17.162], [8.255, 5.531, 17.195], [8.115, 3.607, 13.838]]}, "structure_after_r2SCAN": {"cell_angstrom": [10.5, 10.5, 30.0], "elements": "Si Si Si O O Si O Si O O O O O Si O Si O Si O O O Si O O Si O O O O O Si Si Si O Si Si O Si O O O O Si O Si O O O O O Si Si O O O Si Si O O O Si O O Si O O O O O O O O O O Hf O Hf Hf Hf O O Hf O O O O O O Hf Hf O Hf Hf O O Hf Hf O O Hf Hf Hf O O O Hf O Hf O Hf Hf O O O O O Hf O O Hf O O O O O O O O O O Hf O O O O O Hf O O Hf O O O Hf O P O O P O P P O O Ti O O O O P Ti O O P O O O O O O O", "tags": "011111111000010101011101111100100011001111100111110000000001000010010111211122221121122112212122121221212111221211121122111121211211222121222221111111111111111111111111111", "positions_angstrom": [[6.223, 4.49, 6.608], [5.267, 4.461, 9.293], [9.478, 1.935, 10.572], [2.982, 2.733, 12.277], [9.996, 7.158, 16.144], [2.553, 5.458, 9.586], [1.114, 4.901, 9.189], [9.499, 4.355, 13.228], [0.204, 3.344, 12.726], [4.187, 0.811, 5.958], [7.568, 8.087, 6.059], [6.368, 3.982, 8.136], [7.666, 4.291, 5.86], [5.077, 6.315, 13.471], [9.73, 7.758, 7.54], [5.629, 0.51, 11.654], [4.166, 2.169, 8.152], [7.693, 2.025, 13.133], [9.373, 4.705, 7.795], [9.028, 7.775, 12.918], [4.826, 9.904, 12.523], [4.121, 8.628, 11.784], [4.89, 8.663, 6.413], [8.866, 5.349, 12.105], [8.012, 6.719, 12.212], [5.885, 5.768, 9.993], [7.665, 7.373, 10.78], [6.895, 10.367, 10.854], [3.679, 10.112, 8.251], [10.27, 10.38, 7.268], [7.484, 0.138, 9.356], [9.988, 9.17, 8.282], [6.169, 7.696, 6.868], [6.127, 0.39, 8.433], [6.273, 7.311, 9.966], [3.895, 4.005, 11.804], [9.416, 6.224, 5.511], [9.2, 7.764, 6.006], [9.631, 3.487, 10.136], [2.867, 5.059, 11.124], [4.05, 7.371, 12.784], [2.455, 7.061, 9.496], [1.626, 8.264, 10.177], [8.571, 9.499, 8.959], [10.389, 3.931, 8.807], [5.098, 8.206, 10.582], [8.486, 1.414, 9.404], [0.518, 1.429, 10.83], [3.803, 4.91, 8.678], [1.148, -0.002, 16.38], [9.216, 4.729, 6.164], [3.746, 9.859, 6.631], [6.428, 7.874, 8.492], [5.076, 3.48, 6.003], [2.205, 9.547, 6.09], [0.645, 10.102, 5.935], [0.906, 2.618, 6.265], [0.977, 9.071, 8.902], [0.717, 1.18, 5.463], [4.963, 3.556, 10.627], [3.995, 2.358, 6.532], [5.842, 6.102, 6.57], [2.51, 2.918, 6.139], [4.596, 0.791, 8.914], [4.542, 0.932, 10.505], [0.59, 2.769, 7.885], [10.373, 3.712, 5.588], [2.682, 9.046, 11.146], [10.183, 8.895, 5.24], [6.63, 6.542, 13.044], [6.181, 1.736, 12.583], [4.617, 4.804, 13.038], [9.626, 4.462, 22.314], [4.329, 0.541, 20.449], [7.61, 3.874, 18.015], [2.534, 5.46, 18.842], [0.877, 0.327, 22.608], [6.126, 8.236, 23.704], [2.622, 2.989, 23.707], [6.126, 9.709, 22.315], [1.853, 2.422, 15.694], [9.53, 2.052, 20.016], [6.126, 1.737, 22.122], [0.922, 0.576, 20.47], [4.622, 8.248, 19.751], [4.374, 1.692, 24.08], [0.876, 1.697, 24.08], [9.718, 0.724, 18.564], [5.978, 1.728, 19.858], [9.626, 2.991, 23.707], [2.627, 9.712, 22.321], [9.602, 7.383, 20.108], [6.123, 2.988, 23.706], [7.655, 2.986, 19.894], [0.876, 6.945, 24.08], [9.629, 8.24, 23.709], [4.228, 9.669, 18.428], [2.626, 1.74, 22.121], [6.086, 0.11, 18.455], [4.376, 0.325, 22.606], [4.374, 5.574, 22.6], [8.1, 9.886, 18.574], [6.129, 6.986, 22.118], [4.459, 5.823, 20.426], [7.872, 1.693, 24.078], [0.952, 9.828, 18.838], [6.362, 5.389, 18.657], [2.574, 1.903, 20.031], [7.877, 6.942, 24.073], [0.875, 5.579, 22.604], [6.291, 6.91, 20.045], [0.872, 4.139, 24.133], [4.187, 3.095, 19.986], [9.569, 3.483, 18.46], [0.868, 7.6, 13.681], [4.374, 4.134, 24.128], [0.667, 4.616, 18.93], [0.674, 5.899, 20.471], [9.632, 1.742, 22.123], [2.627, 8.238, 23.707], [0.002, 9.762, 12.563], [0.844, 3.151, 20.321], [9.796, 8.751, 18.557], [7.874, 0.554, 20.375], [7.874, 4.135, 24.129], [8.02, 5.948, 20.558], [9.628, 9.712, 22.32], [7.698, 8.391, 19.938], [7.806, 7.713, 17.34], [6.125, 4.459, 22.315], [2.687, 7.157, 19.951], [8.334, -0.104, 16.498], [4.377, 6.94, 24.073], [2.625, 6.989, 22.12], [9.637, 6.991, 22.121], [2.73, 0.534, 18.509], [7.875, 5.574, 22.602], [0.967, 8.381, 20.345], [2.623, 4.462, 22.318], [7.876, 0.324, 22.607], [4.378, 9.382, 24.132], [7.874, 9.384, 24.132], [0.878, 9.388, 24.137], [4.49, 4.595, 18.59], [3.654, 3.906, 16.633], [0.951, 1.123, 15.455], [4.391, 8.689, 16.506], [8.706, 1.665, 11.952], [-0.02, 8.303, 12.615], [1.291, 0.94, 13.973], [8.818, 6.642, 17.077], [8.455, 1.221, 15.83], [7.873, 1.013, 14.395], [9.974, 1.689, 15.527], [1.308, 1.985, 12.4], [1.89, 2.988, 18.12], [9.664, 6.191, 18.359], [7.832, 2.404, 16.497], [10.276, 5.206, 14.344], [4.06, 7.218, 16.216], [0.834, 6.44, 15.174], [4.983, 6.64, 15.058], [5.806, 2.951, 18.145], [2.203, 3.561, 16.73], [2.604, 6.998, 15.704], [2.476, 8.48, 18.402], [0.436, 7.693, 11.196], [4.403, 6.407, 17.426], [1.205, 4.719, 16.538], [8.237, 5.334, 16.565], [8.181, 3.478, 13.664]]}, "notes_on_the_results": {"note": "This is one small cell. Its step scatters from cell to cell by 0.6 to 1.2 V, depending on the layer, so only the mean of many is a prediction. A state's shares are as the DFT code divides it among the atoms, and another division would give other shares. In 32 of the 112 cells in the mean, cutting 3 bonds or fewer would part the two films. The other 80 have a mean shift of −0.44 ± 0.11 V."}, "run_times": ["melt and quench of 2 cells with the learned potential PET-MAD, 64 runs (171 atoms): 2,286 to 6,537 s each on 4 vCPUs (AMD EPYC, Intel Xeon).", "r²SCAN relaxation, 127 runs (171 atoms): 95 to 1,172 s each on 16 vCPUs (AMD EPYC, Intel Xeon).", "HSE06 single point, 3 runs (171 atoms): 509 to 821 s each on 16 vCPUs (AMD EPYC, Intel Xeon)."]}